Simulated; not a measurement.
{"formula": "MgGa2O4", "space_group": "P4_122", "property": "effective masses", "method": {"name": "r²SCAN without spin–orbit coupling or phonons, as the bare bands' conductivity masses, averaged over each edge's carriers at 300 K", "program": "The DFT code and BoltzTraP2 26.3.1", "known_error": "In our tests against HSE06 with spin–orbit coupling, r²SCAN's mean masses were 8% off for the electrons of 12 semiconductors and 13% off for the holes of nine, which were mostly too light."}, "notes": ["A carrier's mass is the harmonic mean over directions.", "The distance to the next band is the least at one k-point, among the states within 0.1 eV of the edge.", "The remaining notes are on the crystal's structure and ground state.", "The gap in r²SCAN is typically 20 to 30% too narrow, by our tests."], "values": {"electron_mass_mₑ": 0.31, "electron_masses_by_direction_mₑ": {"in the ab plane": 0.31, "along c": 0.31}, "electron_density_of_states_mass_mₑ": 0.3, "effective_density_of_conduction_states_at_300_K_per_cm3": 4.2e+18, "conduction_bottom_at": "Γ", "distance_to_the_next_conduction_band_eV": 2.39, "hole_mass_mₑ": 2.0, "hole_masses_by_direction_mₑ": {"in the ab plane": 1.6, "along c": 3.9}, "hole_density_of_states_mass_mₑ": 4.4, "effective_density_of_valence_states_at_300_K_per_cm3": 2.3e+20, "valence_top_at": "X", "distance_to_the_next_valence_band_eV": 0.0}, "structure": {"cell": {"a": 5.85, "c": 8.263}, "sites": [["Mg", "4a", 0, 0.2448, 0], ["Ga", "4b", 0.5, 0.2427, 0], ["Ga", "4c", 0.2534, 0.2534, 0.375], ["O", "8d", 0.0106, 0.2579, 0.7509], ["O", "8d", 0.258, 0.4865, 0.9899]], "relaxed_in": "r²SCAN", "starting_structure": "a calculated one from the Open Quantum Materials Database"}, "ground_state": {"method": "r²SCAN", "program": "dft", "energy_above_hull_meV_per_atom": 0, "magnetic_order": "none"}, "run_times": {"this_property": ["r²SCAN single point with band energies, 5 runs (28 atoms, 36 k-points): from 30 s (bands at 30 k-points) to 2.2 min (bands at 320 k-points) on 16 vCPUs, summing to 6.5 min.", "r²SCAN single point with band energies (28 atoms, 36 k-points, bands at 17 k-points): 25 s on 4 vCPUs (AMD EPYC).", "BoltzTraP2, band interpolation and Boltzmann transport (28 atoms, 11 bands, 454 irreducible k-points): 18 s on 4 vCPUs (Intel Xeon).", "Together these used 1.8 vCPU-hours."]}}